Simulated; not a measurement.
{"title": "Selective deposition: NiCp₂ [bis(cyclopentadienyl)nickel] on a layer of the inhibitor SiMe₃(NMe₂) [(dimethylamino)trimethylsilane] on amorphous SiO₂ with 4.1 OH per nm²", "layer": {"each_molecule_binds_by": "SiMe₃(NMe₂) + H* → SiC₃H₉* + C₂H₇N", "molecules_in_the_full_cell": 4, "molecules_per_nm2": 2.8, "note": "The layer is taken as given here, whether or not it would form and last at a process's temperature."}, "notation": "A star marks what is bound to the surface, and an inhibitor's group is written as its formula in square brackets.", "series": [{"series": "Selective deposition: NiCp₂ [bis(cyclopentadienyl)nickel] on a layer of SiMe₃(NMe₂) [(dimethylamino)trimethylsilane] on each surface", "what_changes": "the surface"}, {"series": "Selective deposition: each precursor on a layer of SiMe₃(NMe₂) [(dimethylamino)trimethylsilane] on amorphous SiO₂ with 4.1 OH per nm²", "what_changes": "the precursor"}, {"series": "Selective deposition: NiCp₂ [bis(cyclopentadienyl)nickel] on a layer of each inhibitor on amorphous SiO₂ with 4.1 OH per nm²", "what_changes": "the inhibitor"}], "method": {"slab": "The slab was cut from a glass that the learned potential PET-MAD-S 1.6 quenched from the melt, and that r²SCAN+rVV10 relaxed to zero stress. Its lower part is held, and the cut bonds there are capped with H or OH. That potential chose which silanols to condense, and annealed the top, and r²SCAN+rVV10 then chose among several forms. Learned potentials proposed the layer's packing. For this record DFT relaxed all but the 34 held atoms of the slab's 149 (Si₃₃C₁₂H₄₄O₆₀), in a periodic cell of 12.05 by 12.04 Å at 91° (1.45 nm²) that is 30 Å high. Those atoms and that height are the full layer's.", "dft": "Plane-wave PAW DFT, with a cutoff of 540 eV (around which the plane waves fade out), the Γ point alone, Gaussian smearing of 0.01 eV and a dipole correction. Each gas is one molecule in a box, at the same cutoff. Structures were converged on r²SCAN+rVV10's own forces, to 0.05 eV/Å, or at worst 0.1, unless a doubt says otherwise, by our optimiser, in which a learned potential only chooses the next point. Each energy is then a single point with a search for lower electronic states, magnetic ones included. The values in HSE06-D3(BJ), optB88-vdW, rev-vdW-DF2 and ωB97M-V are such single points on r²SCAN+rVV10's structures, and not those methods' own minima or saddles.", "search": "The structures were proposed by the potential PET-MAD (PET-MAD-S 1.6, learned from r²SCAN without spin), with D3(BJ) added. For binding, the whole precursor was dropped on the layer from up to 32 starts, and the lowest were briefly annealed with the layer. A reaction's own start counts as bound too, unless the potential's way in to it has a hump that would hinder it. A lower start behind such a hump is noted, or listed as a reaction if it binds by over 1.8 eV. Each search's energies count from the lowest, in DFT, of a few forms of the layer alone, among them any lower one that it had itself made. These reactions were searched, unless a note says otherwise: the sort that is fastest on the clean face and up to two others, at the roomiest places that the layer leaves, and the likeliest of a few sorts of attack on the inhibitor. For each, the precursor was lowered into the layer from up to 32 starts, held with its bonds half made, and annealed. The lowest structures were climbed to saddles, or scanned along those bonds. Where the top was low, the precursor was also drawn back out by stages, to look for a higher point on its way in. DFT then converged the best path's top and its products, but didn't follow the path between them. A saddle has a negative curvature in DFT along the reacting bonds, and may have soft unstable motions besides. Where none was reached, the top is a structure that springs held, without the springs' energy, which can lie above or below the true saddle. Where the way in has a top too, the values are for the one whose free energy at 500 K is estimated to be higher, and each rate takes whichever is higher by its own method and temperature. A second learned potential also annealed some of the best structures, and its structure is used where DFT found that clearly lower. A lower pose or path, or another reaction altogether, may exist.", "warnings": "The optimiser's points go through the program's interface for dynamics, which can warn of a trajectory's energy whenever the search jumps to an unrelated structure. A real change of electronic state at a given structure shows against its single point, and is then listed as a doubt.", "states": "All of these are r²SCAN+rVV10's, unless a key names another method. An atom's number is its place in the cell, and a bonded neighbour is any atom within about 1.3 times the sum of the covalent radii, which at a saddle can be a mere contact. Energies count from the surface before the step, with any arriving gas far away. Atoms' moments are Hirshfeld's. A slab's gap and edges are those of the whole thin slab at its k-points, surface states and underside included, so they aren't the material's own. The dipole is the whole cell's, and is positive where its positive end is on top. The room above a site is the mean distance to the inhibitors' nearest heavy atom from points 1.5, 3 and 4.5 Å above it, each counted up to 6 Å. Positions are those of the precursor and the atoms that hold it, with the vacuum along +z.", "rates": "Rates are by transition-state theory, from each named method's energies on r²SCAN+rVV10's structures, with a value for each temperature. The spread is the range of the methods' logarithms. rev-vdW-DF2 and optB88-vdW are close kin, so their agreement shows little. Gases are ideal, with their translation, rigid rotation, symmetry number and spin. Calculated vibrations are r²SCAN+rVV10's harmonic ones, of the whole molecule and of the surface's light atoms that it engages. A small imaginary one counts as real, and any under 50 cm⁻¹ is raised to that. Estimated vibrations come from a rule of ours, which turns a gas's rigid motions into soft vibrations and is fitted to calculated ones, so their prefactors are only typical ones. On 919 calculated states, most of them outside that fit, it misses the free energy's thermal part by 12% on average (about 13-fold in a rate at 280 °C), and by far more with bulky ligands, so it's shifted to match a like calculated state where there is one. For a bulky precursor that is bonded or reacting on an insulator's layer, that shift instead comes from fits of ours to how tightly its structure is held, made on about 4,000 calculated states. With each face left out in turn, they miss those states' thermal part by 5% on average (about threefold in a rate at 250 °C). They're less sure in the most crowded states, and at a top that is no saddle. Every site is taken to cover 0.2 nm², to match the calculated one, to ignore its neighbours and to trap each molecule that strikes it while it's empty. Desorption follows from that by detailed balance. “At once” marks a constant over kT/h, about 10¹³ s⁻¹, where this theory fails and no spread is given. A reaction's rate is how fast an unreacted site is converted for good, if that were its only reaction. A product can fall back until its by-product leaves, or until a further step uses it up, which is assumed to take a second. Only the time that a site spends unreacted is counted, so a rate can exceed that step's. The rate includes the wait for a molecule, so it can't exceed the collisions, and methods that all reach that limit may still differ on the barrier. Tunnelling, other conformers and a weakly bound molecule's free gliding are left out, so the spread isn't the whole error. These are single steps on an ideal face, and not rates of growth."}, "known_errors": ["This method's transition states missed our check against measurements: r²SCAN+rVV10 put 18 of 19, mostly of small molecules on silicon and metals, lower against the gas than experiments do, and was off by 0.38 eV on average (76% of their mean size, or 3.7 decades in a rate at 250 °C), and rev-vdW-DF2 by 0.30 eV (59%). A second check judged r²SCAN+rVV10's mean errors by pass marks that we fixed beforehand. Its measurements are mostly of small molecules, and its desorptions mostly of weakly bound ones, near 200 K. The 55 free-energy barriers to desorption from metals were 22% off, mostly too high, which passes, but is no better than guessing one value for all (rev-vdW-DF2 was 30% off, mostly too low, and misses). Without Au and Ag r²SCAN+rVV10's error is 32%, which would miss. The 31 on bare oxides and graphite were 18% off, which passes (rev-vdW-DF2 was 29% off, and misses). The 20 prefactors of desorption were 1.5 decades off, mostly too high, which only just passes, but is no better than guessing one value for all. The 16 free-energy barriers to a first reaction on metals were 26% off, mostly too low, which misses (rev-vdW-DF2 was 26% off, mostly too low, and misses). The 14 free-energy barriers to a layer's decomposition on metals were 51% off, mostly too high, which misses, and is no better than guessing one value for all (rev-vdW-DF2 was 50% off, and misses). The worst was four times too high, in a perfect layer that left its fragments no free site, and 3 more layers gave no value. The 10 chances that a precursor reacts at a collision were 4.2 decades off, too high in 8, which misses, and is no better than guessing one value for all (rev-vdW-DF2 was 4.0 decades off, too high in 8, and misses). About half of those references are our estimates from the dose that saturates a face, whereas the calculation is for its best site. The 12 chances that H₂ or CH₄ reacts at a collision with a metal were 1.6 decades off, too high in 12, which passes (rev-vdW-DF2 was 1.0 decades off, too high in 10, and passes). The 43 full layers' densities were 27% off, which misses. On metals the outcome was right for 42 of 43 molecules that react on heating, and 18 of 27 that leave whole, which misses. Another 5 of its slowest cases hadn't ended. No rate was checked for a precursor of Mo, Ru or Hf, on a native oxide, or for any precursor on a layer.", "The layer is one packing in a small periodic cell, on an ideal slab, and a missing molecule repeats in every cell. A real layer has a range of gaps, and boundaries and dirt, and can spread aside to make room. A co-reactant can also change it, as by hydrolysing a silane's remaining ligands. So these numbers don't say whether a real film grows. No barrier in a layer has been checked against a measurement.", "Forty cases on layers were searched again, from another seed and with twice the effort. In r²SCAN+rVV10, 76 bound states moved by 0.06 eV on average (5% of the binding), and three were lower by 0.2 to 0.9 eV. 126 reactions' tops moved by 0.15 eV (13% of their mean distance from the gas's level): 12 were lower by 0.2 to 1.3 eV, and 14 higher by 0.2 to 1.0. So the fastest rate at 250 °C moved over a hundredfold on 17 of 75 faces. Both searches share their potentials and their rules for sites, and can miss the same path.", "Outside the rates, energies are electronic ones, extrapolated to no smearing, with no zero-point, thermal or entropy terms and no spin–orbit coupling. They hold for this slab and coverage, and the slab's size wasn't varied for this case.", "These are calculated steps on ideal slabs, and no forecast of whether or where a film grows, even where the methods agree. A rule that we built on such steps called 22 of 50 published cases of selective deposition rightly (44%), where always saying “no selectivity” gets 25.", "The SiO₂ slab isn't in its lowest form. The values here count from the slab as it was prepared, unless they say otherwise."], "doubts": ["This is one patch of 1.5 nm² of one glass, whose sites differ from each other and from other patches'. It has strained small rings, and hollows about 5 Å deep."], "on_the_full_layer": {"the_layer_alone": {"room_above_the_roomiest_site_Å": 3.2, "gap_eV": {"r²SCAN+rVV10": 5.7, "HSE06-D3(BJ)": 6.59}, "band_edges_from_the_vacuum_eV": {"r²SCAN+rVV10": {"highest_filled": -6.93, "lowest_empty": -1.22}, "HSE06-D3(BJ)": {"highest_filled": -7.57, "lowest_empty": -0.97}}, "dipole_e_Å": 0.06}, "binding": {"value": {"quantity": "adsorption energy of the whole precursor, which is negative where it binds", "eV": {"r²SCAN+rVV10": -0.55, "HSE06-D3(BJ)": -0.58, "optB88-vdW": -0.75, "rev-vdW-DF2": -0.48}, "agreement": "The slab's 4 methods with dispersion agree on the sign, and span 0.27 eV, or 49% of r²SCAN+rVV10's value."}, "held_by": "no bond or hydrogen bond, going by distances", "shortest_distances_Å": {"its H to the face's O": 2.51}, "height_of_its_Ni_above_the_undisturbed_layer's_highest_heavy_atom_Å": 1.6, "bader_charge_of_the_bound_molecule_e": 0.01}, "reactions": [{"sort": "exchange of its C₅H₅ with the face's O–H", "equation": "O–H* + NiCp₂ → O–Ni(C₅H₅)* + CpH"}, {"sort": "an attack across the Si–O bond that anchors the inhibitor", "equation": "O–[C₃H₉Si]* + NiCp₂ → O–Ni(C₅H₅)* + [C₃H₉Si]C₅H₅"}], "rates": {"celsius": [150, 250, 350], "gas_pressure_Pa": 10, "log10_collisions_with_a_site_per_second": [4.3, 4.2, 4.2], "the_whole_molecule": {"vibrations": "estimated", "entropy_of_adsorption_J_per_mol_K_at_250_C_and_1_bar": -157, "desorption": {"log10_prefactor_per_second_at_250_C": 16.2, "arrhenius_activation_energy_eV_at_250_C": {"r²SCAN+rVV10": 0.44, "rev-vdW-DF2": 0.37, "optB88-vdW": 0.63, "HSE06-D3(BJ)": 0.47}, "log10_rate_constant_per_second": {"r²SCAN+rVV10": [11.0, 12.0, 12.7], "rev-vdW-DF2": [11.8, 12.7, "at once"], "optB88-vdW": [8.6, 10.1, 11.1], "HSE06-D3(BJ)": [10.6, 11.7, 12.4], "spread": [3.2, 2.6, null]}}, "log10_share_of_sites_taken_if_it_did_not_react": {"r²SCAN+rVV10": [-6.7, -7.8, -8.5], "rev-vdW-DF2": [-7.5, -8.4, -9.0], "optB88-vdW": [-4.4, -5.9, -6.9], "HSE06-D3(BJ)": [-6.3, -7.5, -8.2], "spread": [3.1, 2.5, 2.1]}}, "reactions": [{"equation": "O–H* + NiCp₂ → O–Ni(C₅H₅)* + CpH"}, {"equation": "O–[C₃H₉Si]* + NiCp₂ → O–Ni(C₅H₅)* + [C₃H₉Si]C₅H₅, where the inhibitor's group is in square brackets", "vibrations": "estimated", "over_its_transition_state_from_the_bound_molecule": {"log10_prefactor_per_second_at_250_C": 11.2, "log10_rate_constant_per_second": {"r²SCAN+rVV10": [-27.6, -20.2, -15.1], "rev-vdW-DF2": [-28.6, -21.0, -15.8], "optB88-vdW": [-27.3, -20.0, -15.0], "HSE06-D3(BJ)": [-29.2, -21.5, -16.3], "spread": [1.9, 1.5, 1.3]}}, "log10_rate_per_site_per_second_if_it_were_the_only_reaction": {"r²SCAN+rVV10": [-34.3, -27.9, -23.6], "rev-vdW-DF2": [-36.1, -29.4, -24.9], "optB88-vdW": [-31.7, -25.9, -21.9], "HSE06-D3(BJ)": [-35.6, -29.0, -24.5], "spread": [4.4, 3.5, 3.0]}}]}}, "on_the_layer_with_one_molecule_missing": {"the_layer_alone": {"room_above_the_roomiest_site_Å": 4.3, "gap_eV": {"r²SCAN+rVV10": 5.64, "HSE06-D3(BJ)": 6.53}, "band_edges_from_the_vacuum_eV": {"r²SCAN+rVV10": {"highest_filled": -7.07, "lowest_empty": -1.43}, "HSE06-D3(BJ)": {"highest_filled": -7.71, "lowest_empty": -1.18}}, "dipole_e_Å": -0.1}, "binding": {"value": {"quantity": "adsorption energy of the whole precursor, which is negative where it binds", "eV": {"r²SCAN+rVV10": -0.69, "HSE06-D3(BJ)": -0.76, "optB88-vdW": -0.9, "rev-vdW-DF2": -0.63, "ωB97M-V": -0.77}, "agreement": "The slab's 5 methods with dispersion agree on the sign, and span 0.27 eV, or 39% of r²SCAN+rVV10's value."}, "held_by": "no bond or hydrogen bond, going by distances", "shortest_distances_Å": {"its C to an inhibitor's H": 2.62}, "height_of_its_Ni_above_the_undisturbed_layer's_highest_heavy_atom_Å": 1.0, "bader_charge_of_the_bound_molecule_e": 0.02}, "reactions": [{"sort": "exchange of its C₅H₅ with the face's O–H", "equation": "O–H* + NiCp₂ → O–Ni(C₅H₅)* + CpH", "outcome": "DFT converged a saddle, which in the learned potential leads from the whole precursor to the products. On the way in between the inhibitors, the potential found no hump that lay above both its own top of the reaction and a level 1.1 eV under the gas.", "values": [{"quantity": "energy of the saddle, from the layer and the gas apart", "eV": {"r²SCAN+rVV10": 0.57, "HSE06-D3(BJ)": 0.68, "optB88-vdW": 0.38, "rev-vdW-DF2": 0.77, "ωB97M-V": 0.58}, "agreement": "The slab's 5 methods with dispersion agree on the sign, and span 0.39 eV, or 68% of r²SCAN+rVV10's value."}, {"quantity": "barrier, from the bound precursor to the saddle", "eV": {"r²SCAN+rVV10": 1.25, "HSE06-D3(BJ)": 1.44, "optB88-vdW": 1.29, "rev-vdW-DF2": 1.4, "ωB97M-V": 1.35}, "agreement": "The slab's 5 methods with dispersion span 0.19 eV, or 15% of r²SCAN+rVV10's value."}, {"quantity": "that top less the same reaction's on the clean face, each from its own reactants apart, in its own cell and at its own best site, which needn't be the same one", "eV": {"r²SCAN+rVV10": 0.36, "HSE06-D3(BJ)": 0.54, "optB88-vdW": 0.39, "rev-vdW-DF2": 0.49}, "agreement": "The slab's 4 methods with dispersion agree on the sign, and span 0.18 eV, or 50% of r²SCAN+rVV10's value."}, {"quantity": "reaction energy with all the products on the surface, from the layer and the gas apart", "eV": {"r²SCAN+rVV10": -0.25, "HSE06-D3(BJ)": 0.23, "optB88-vdW": -0.71, "rev-vdW-DF2": -0.31, "ωB97M-V": -0.04}, "agreement": "The slab's 5 methods with dispersion disagree on the sign, and span 0.94 eV, or 376% of r²SCAN+rVV10's value."}, {"quantity": "reaction energy with its last product in the gas, from the layer and the gas apart", "eV": {"r²SCAN+rVV10": 0.69, "HSE06-D3(BJ)": 0.63, "optB88-vdW": 0.48, "rev-vdW-DF2": 0.74, "ωB97M-V": 0.5}, "agreement": "The slab's 5 methods with dispersion agree on the sign, and span 0.26 eV, or 38% of r²SCAN+rVV10's value."}], "states": [{"state": "the reaction's top", "energy_eV": 0.57, "lengths_Å": {"H98–C139": 1.31, "Ni138–O97": 2.03, "O97–H98": 1.35, "Ni138–C139": 3.09, "Ni138–C140": 2.85, "Ni138–C141": 2.26, "Ni138–C142": 2.24, "Ni138–C143": 2.82}, "height_of_its_Ni_above_the_undisturbed_layer's_highest_heavy_atom_Å": 0.0, "bonded_neighbours_Å": {"O97": "Si79 1.61, Ni138 2.03", "H98": "C139 1.31", "Ni138": "O97 2.03, C150 2.16, C151 2.16, C149 2.18, C152 2.19, C153 2.21, C142 2.24, C141 2.26", "C139": "H144 1.08, H98 1.31, C143 1.44, C140 1.45"}, "bader_charges_e": {"O97": -1.47, "H98": 0.4, "Ni138": 0.94, "C139": -0.19}, "moments_muB": {"cell": 2.0, "Ni138": 1.33}, "gap_eV": {"r²SCAN+rVV10": 1.45, "HSE06-D3(BJ)": 3.03}, "dipole_e_Å": 0.2}, {"state": "the products on the surface", "energy_eV": -0.25, "lengths_Å": {"H98–C139": 1.09, "Ni138–O97": 1.9, "O97–H98": 2.47, "Ni138–C139": 2.97, "Ni138–C140": 1.99, "Ni138–C141": 2.09, "Ni138–C142": 3.04, "Ni138–C143": 3.44}, "height_of_its_Ni_above_the_undisturbed_layer's_highest_heavy_atom_Å": -0.2, "bonded_neighbours_Å": {"O97": "Si79 1.60, Ni138 1.90", "H98": "C139 1.09", "Ni138": "O97 1.90, C140 1.99, C153 2.04, C141 2.09, C149 2.13, C150 2.13, C151 2.14, C152 2.15", "C139": "H98 1.09, H144 1.10, C143 1.50, C140 1.51"}, "bader_charges_e": {"O97": -1.48, "H98": 0.06, "Ni138": 0.84, "C139": 0.04}, "gap_eV": {"r²SCAN+rVV10": 1.64, "HSE06-D3(BJ)": 3.12}, "dipole_e_Å": 0.64}, {"state": "the surface without what leaves", "energy_eV": 0.69, "lengths_Å": {"Ni138–O97": 1.8}, "height_of_its_Ni_above_the_undisturbed_layer's_highest_heavy_atom_Å": -0.6, "bonded_neighbours_Å": {"O97": "Si79 1.61, Ni138 1.80", "Ni138": "O97 1.80, C152 2.10, C153 2.10, C151 2.11, C149 2.12, C150 2.13"}, "bader_charges_e": {"O97": -1.47, "Ni138": 0.92}, "moments_muB": {"cell": 2.0, "Ni138": 1.38, "O97": 0.13, "C150": 0.11}, "gap_eV": {"r²SCAN+rVV10": 1.97, "HSE06-D3(BJ)": 3.66}, "dipole_e_Å": 0.45}], "positions_Å": {"the reaction's top": "Si79 11.33 6.53 15.02; O97 11.78 5.51 16.17; H98 13.09 5.71 16.44; Ni138 11.32 5.72 18.15; C139 14.21 5.94 17.06; C140 14.02 4.80 17.93; C141 13.33 5.21 19.06; C142 13.18 6.65 18.99; C143 13.76 7.09 17.82; H144 14.96 6.00 16.29; H145 14.24 3.78 17.66; H146 13.05 4.58 19.89; H147 12.79 7.28 19.78; H148 13.80 8.12 17.48; C149 9.79 6.82 19.24; C150 9.23 6.24 18.07; C151 9.35 4.83 18.18; C152 9.98 4.55 19.42; C153 10.25 5.77 20.08; H154 9.87 7.88 19.44; H155 8.79 6.77 17.24; H156 9.05 4.10 17.44; H157 10.24 3.57 19.79; H158 10.74 5.89 21.03"}}, {"sort": "an attack across the Si–O bond that anchors the inhibitor", "equation": "O–[C₃H₉Si]* + NiCp₂ → O–Ni(C₅H₅)* + [C₃H₉Si]C₅H₅"}], "rates": {"celsius": [150, 250, 350], "gas_pressure_Pa": 10, "log10_collisions_with_a_site_per_second": [4.3, 4.2, 4.2], "the_whole_molecule": {"vibrations": "estimated", "entropy_of_adsorption_J_per_mol_K_at_250_C_and_1_bar": -157, "desorption": {"log10_prefactor_per_second_at_250_C": 16.2, "arrhenius_activation_energy_eV_at_250_C": {"r²SCAN+rVV10": 0.57, "rev-vdW-DF2": 0.52, "optB88-vdW": 0.79, "HSE06-D3(BJ)": 0.65, "ωB97M-V": 0.66}, "log10_rate_constant_per_second": {"r²SCAN+rVV10": [9.4, 10.7, 11.6], "rev-vdW-DF2": [10.0, 11.2, 12.0], "optB88-vdW": [6.8, 8.6, 9.8], "HSE06-D3(BJ)": [8.5, 10.0, 11.0], "ωB97M-V": [8.4, 9.9, 10.9], "spread": [3.2, 2.6, 2.2]}}, "log10_share_of_sites_taken_if_it_did_not_react": {"r²SCAN+rVV10": [-5.1, -6.5, -7.4], "rev-vdW-DF2": [-5.7, -7.0, -7.8], "optB88-vdW": [-2.5, -4.4, -5.6], "HSE06-D3(BJ)": [-4.2, -5.8, -6.8], "ωB97M-V": [-4.1, -5.7, -6.7], "spread": [3.2, 2.6, 2.2]}}, "reactions": [{"equation": "O–H* + NiCp₂ → O–Ni(C₅H₅)* + CpH", "vibrations": "calculated and estimated", "over_its_transition_state_from_the_bound_molecule": {"log10_prefactor_per_second_at_250_C": 11.7, "arrhenius_activation_energy_eV_at_250_C": {"r²SCAN+rVV10": 1.14, "rev-vdW-DF2": 1.29, "optB88-vdW": 1.17, "HSE06-D3(BJ)": 1.33, "ωB97M-V": 1.23}, "log10_rate_constant_per_second": {"r²SCAN+rVV10": [-1.8, 0.8, 2.5], "rev-vdW-DF2": [-3.6, -0.7, 1.3], "optB88-vdW": [-2.2, 0.5, 2.3], "HSE06-D3(BJ)": [-4.1, -1.0, 1.0], "ωB97M-V": [-2.9, -0.1, 1.8], "spread": [2.3, 1.8, 1.5]}}, "log10_reverse_rate_constant_per_second": {"r²SCAN+rVV10": [6.1, 7.7, 8.8], "rev-vdW-DF2": [3.0, 5.2, 6.7], "optB88-vdW": [2.8, 5.0, 6.5], "HSE06-D3(BJ)": [10.5, 11.2, 11.8], "ωB97M-V": [8.5, 9.7, 10.4], "spread": [7.7, 6.2, 5.3]}, "desorption_of_its_by_product": {"log10_prefactor_per_second_at_250_C": 18.6, "arrhenius_activation_energy_eV_at_250_C": {"r²SCAN+rVV10": 0.82, "rev-vdW-DF2": 0.93, "optB88-vdW": 1.07}, "log10_rate_constant_per_second": {"r²SCAN+rVV10": [8.8, 10.7, 11.9], "rev-vdW-DF2": [7.5, 9.6, 11.1], "optB88-vdW": [5.8, 8.2, 9.9], "HSE06-D3(BJ)": ["at once", "at once", "at once"], "ωB97M-V": ["at once", "at once", "at once"]}}, "log10_chance_that_a_colliding_molecule_reacts_before_it_leaves": {"r²SCAN+rVV10": [-11.2, -9.9, -9.0], "rev-vdW-DF2": [-13.6, -11.8, -10.6], "optB88-vdW": [-9.0, -8.1, -7.5], "HSE06-D3(BJ)": [-12.5, -11.0, -9.9], "ωB97M-V": [-11.3, -10.0, -9.1], "spread": [4.6, 3.7, 3.1]}, "log10_rate_per_site_per_second_if_it_were_the_only_reaction": {"r²SCAN+rVV10": [-6.9, -5.7, -4.8], "rev-vdW-DF2": [-9.3, -7.6, -6.4], "optB88-vdW": [-4.7, -3.9, -3.3], "HSE06-D3(BJ)": [-8.3, -6.8, -5.8], "ωB97M-V": [-7.0, -5.8, -4.9], "spread": [4.6, 3.7, 3.1]}}, {"equation": "O–[C₃H₉Si]* + NiCp₂ → O–Ni(C₅H₅)* + [C₃H₉Si]C₅H₅, where the inhibitor's group is in square brackets", "vibrations": "estimated", "over_its_transition_state_from_the_bound_molecule": {"log10_prefactor_per_second_at_250_C": 10.8, "log10_rate_constant_per_second": {"r²SCAN+rVV10": [-29.3, -21.7, -16.4], "rev-vdW-DF2": [-30.2, -22.4, -17.0], "optB88-vdW": [-29.5, -21.8, -16.5], "HSE06-D3(BJ)": [-32.7, -24.4, -18.7], "ωB97M-V": [-29.6, -21.9, -16.6], "spread": [3.4, 2.7, 2.3]}}, "log10_rate_per_site_per_second_if_it_were_the_only_reaction": {"r²SCAN+rVV10": [-34.4, -28.1, -23.8], "rev-vdW-DF2": [-35.9, -29.3, -24.8], "optB88-vdW": [-32.0, -26.2, -22.2], "HSE06-D3(BJ)": [-36.9, -30.1, -25.5], "ωB97M-V": [-33.7, -27.5, -23.3], "spread": [4.9, 3.9, 3.3]}}]}}, "run_times": ["annealing of the layer with the learned potential PET-MAD and D3(BJ), 2 runs (137 to 149 atoms): 374 to 556 s each on 16 vCPUs (AMD EPYC).", "search for the precursor's poses on the layer with the learned potential PET-MAD and D3(BJ), 2 runs (158 to 170 atoms): 960 to 1,309 s each on 16 vCPUs (AMD EPYC, Intel Xeon).", "search for the precursor's reaction in the layer with the learned potential PET-MAD and D3(BJ), 4 runs (158 to 170 atoms): 3,225 to 4,105 s each on 16 vCPUs (AMD EPYC).", "r²SCAN+rVV10 relaxation of a molecule in the DFT code, with the learned potential PET-MAD choosing the steps (21 atoms): 77 s on 16 vCPUs (AMD EPYC).", "r²SCAN+rVV10 single point of a molecule in the DFT code, with a search for lower electronic states (21 atoms): 117 s on 16 vCPUs (Intel Xeon).", "r²SCAN+rVV10 relaxation, with the learned potential PET-MAD choosing the steps, 21 runs (135 to 170 atoms): 31 to 1,298 s each on 16 vCPUs (AMD EPYC, Intel Xeon).", "anneals by molecular dynamics, and relaxations with a learned potential, and not DFT, 6 runs (158 to 170 atoms): 88 to 162 s each on one shared H100.", "r²SCAN+rVV10 single point, with a search for lower electronic states, 17 runs (135 to 170 atoms): 84 to 664 s each on 16 vCPUs (AMD EPYC, Intel Xeon).", "r²SCAN+rVV10 search for a saddle in the DFT code, with the learned potential PET-MAD choosing the steps, 8 runs (158 to 170 atoms): 502 to 2,034 s each on 16 vCPUs (AMD EPYC, Intel Xeon).", "r²SCAN+rVV10 relaxation of a molecule in the DFT code, with the learned potential PET-MAD choosing the steps, 3 runs (11 to 23 atoms): 29 to 93 s each on 8 vCPUs (AMD EPYC, Intel Xeon).", "r²SCAN+rVV10 single point of a molecule in the DFT code, with a search for lower electronic states, 3 runs (11 to 23 atoms): 53 to 184 s each on 8 vCPUs (AMD EPYC, Intel Xeon).", "rev-vdW-DF2 single point, with a search for lower electronic states, 2 runs (137 to 149 atoms): 59 to 65 s each on 16 vCPUs (AMD EPYC).", "optB88-vdW single point, with a search for lower electronic states, 2 runs (137 to 149 atoms): 66 to 127 s each on 16 vCPUs (Intel Xeon).", "HSE06-D3(BJ) single point, with a search for lower electronic states, 2 runs (137 to 149 atoms): 14 to 16 s each on one H200.", "rev-vdW-DF2 single point of a molecule in the DFT code, with a search for lower electronic states (21 atoms): 39 s on 16 vCPUs (AMD EPYC).", "optB88-vdW single point of a molecule in the DFT code, with a search for lower electronic states (21 atoms): 89 s on 16 vCPUs (Intel Xeon).", "HSE06-D3(BJ) single point of a molecule in the DFT code, with a search for lower electronic states, 3 runs (21 to 23 atoms): 58 to 106 s each on 16 vCPUs (AMD EPYC, Intel Xeon).", "rev-vdW-DF2 single point of a molecule in the DFT code, with a search for lower electronic states, 3 runs (11 to 23 atoms): 24 to 54 s each on 8 vCPUs (AMD EPYC, Intel Xeon).", "optB88-vdW single point of a molecule in the DFT code, with a search for lower electronic states, 3 runs (11 to 23 atoms): 17 to 54 s each on 8 vCPUs (AMD EPYC, Intel Xeon).", "HSE06-D3(BJ) single point of a molecule in the DFT code, with a search for lower electronic states (11 atoms): 21 s on 8 vCPUs (AMD EPYC).", "rev-vdW-DF2 single points on 7 structures in the DFT code, with a search for lower electronic states, 2 runs (158 to 170 atoms): 456 to 1,994 s each on 16 vCPUs (AMD EPYC, Intel Xeon).", "optB88-vdW single points on 7 structures in the DFT code, with a search for lower electronic states, 2 runs (158 to 170 atoms): 694 to 747 s each on 16 vCPUs (AMD EPYC, Intel Xeon).", "HSE06-D3(BJ) single points on 7 structures in the DFT code, with a search for lower electronic states, 2 runs (158 to 170 atoms): 2,742 to 6,561 s each on 16 vCPUs (AMD EPYC, Intel Xeon).", "ωB97M-V single point, with a search for lower electronic states (137 atoms): 24 s on one H200.", "ωB97M-V single point of a molecule in the DFT code, with a search for lower electronic states, 2 runs (21 to 23 atoms): 206 to 208 s each on 16 vCPUs (AMD EPYC, Intel Xeon).", "ωB97M-V single point of a molecule in the DFT code, with a search for lower electronic states (11 atoms): 65 s on 8 vCPUs (AMD EPYC).", "ωB97M-V single points on 7 structures in the DFT code, with a search for lower electronic states (158 atoms): 9,035 s on 16 vCPUs (AMD EPYC).", "r²SCAN+rVV10 force constants by finite differences in the DFT code, 4 runs (21 to 158 atoms): 168 to 4,219 s each on 16 vCPUs (AMD EPYC, Intel Xeon)."]}